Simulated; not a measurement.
{"formula": "Hf4InGeC2", "space_group": "P-6m2", "property": "relaxed structure and formation energy", "method": {"name": "r²SCAN", "program": "dft", "known_error": "On alloys and other crystals with few anions or none in our tests, it missed measured formation enthalpies by 0.05 eV per atom and volumes by 1.5% on average. Its competing phases and elements may have used any of our builds. Put on one zero, their energies agreed within 0.13 meV per atom in nine of ten, but about one magnetic run in fifty ended in another state."}, "notes": ["A learned potential took the relaxation's first steps, and DFT finished it. No distortion of lower symmetry was looked for, except any that an order of spins or orbitals brings, so the crystal may be unstable against one.", "The values with spin–orbit coupling rest on a further run, with no atom moved. All the others leave it out.", "The hull is built from a list of measured and predicted phases of these elements, in the same method. Most of those were relaxed by a learned potential and then loosely by DFT, which in a few left the potential's cell as it was.", "In our tests the cohesive energies of 22 transition metals missed by 0.4 eV per atom on average, and a compound carries its elements' errors in proportion.", "The states at the Fermi level are averaged over about 0.1 eV.", "A label such as Hf1 counts that element's sites, in the structure's order.", "Our list of phases has no other structure of this formula, so none was compared."], "values": {"formation_energy_eV_per_atom": -0.85, "energy_above_hull_meV_per_atom": 32, "cohesive_energy_eV_per_atom": 6.72, "band_gap_eV": 0.0, "states_at_fermi_level_per_eV_per_atom": 0.34, "unenhanced_sommerfeld_coefficient_mJ_per_K2_per_mol_of_atoms": 0.81, "density_g_per_cm3": 11.49, "volume_Å3_per_atom": 16.72, "magnetic_order": "none", "formation_energy_with_spin_orbit_eV_per_atom": -0.852, "band_gap_with_spin_orbit_eV": 0.0, "states_at_fermi_level_with_spin_orbit_per_eV_per_atom": 0.35, "dimensions_of_bonding": 3, "is_polar": false, "nearest_neighbours_Å": {"Hf–C": 2.26, "Hf–Ge": 2.86, "Hf–In": 3.13}, "neighbours": {"Hf1": "3 C at 2.28 Å, 3 Ge at 2.86 Å and 9 Hf (3 at 3.11 and 6 at 3.31 Å)", "Hf2": "3 C at 2.26 Å, 9 Hf (3 at 3.11 and 6 at 3.31 Å) and 3 In at 3.13 Å", "In": "6 Hf at 3.13 Å and 6 In at 3.31 Å [anticuboctahedron]", "Ge": "6 Hf at 2.86 Å [distorted trigonal prism]", "C": "6 Hf (3 at 2.26 and 3 at 2.28 Å) [CHf₆ octahedron, angles 87 to 94°]"}, "shortest_distances_of_other_pairs_Å": {"Ge–Ge": 3.31}, "lowest_mixture_of_other_formulas": [{"formula": "Hf3InC2", "space_group": "P6_3/mmc", "share_of_atoms": 0.536, "formation_energy_eV_per_atom": -0.935, "structure_is_from": "Alexandria"}, {"formula": "Hf5Ge3C", "space_group": "P6_3/mcm", "share_of_atoms": 0.321, "formation_energy_eV_per_atom": -0.856, "structure_is_by_analogy": true}, {"formula": "Hf3GeC2", "space_group": "P6_3/mmc", "share_of_atoms": 0.107, "formation_energy_eV_per_atom": -0.984, "structure_is_by_analogy": true}, {"formula": "In", "share_of_atoms": 0.036}], "energy_above_that_mixture_meV_per_atom": 32}, "structure": {"cell": {"a": 3.307, "c": 14.121}, "sites": [["Hf", "2g", 0, 0, 0.3494], ["Hf", "2h", "1/3", "2/3", 0.1752], ["In", "1a", 0, 0, 0], ["Ge", "1d", "1/3", "2/3", 0.5], ["C", "2i", "2/3", "1/3", 0.2614]], "relaxed_in": "r²SCAN", "before_relaxation": {"source": "a calculated one from the Open Quantum Materials Database", "space_group": "P-6m2", "cell": {"a": 3.311, "c": 14.224}, "sites": [["Hf", "2g", 0, 0, 0.3476], ["Hf", "2h", "1/3", "2/3", 0.1745], ["In", "1a", 0, 0, 0], ["Ge", "1d", "1/3", "2/3", 0.5], ["C", "2i", "2/3", "1/3", 0.26]]}}, "notes_on_the_results": {"notes": ["Through its 3 C, each Hf shares edges with 3 Hf, and corners with 9 Hf (Hf–C–Hf 93 to 179°). That count leaves out In and Ge.", "The formation energy is relative to hcp Hf, tetragonal In, diamond Ge and graphite.", "No lower state came from starting with parallel spins."]}, "run_times": {"relaxation_and_ground_state": ["The learned potential PET-MAD, first guess at the structure, which DFT may not use (8 atoms): 15 s on 4 vCPUs (AMD EPYC).", "r²SCAN single point, 5 runs (8 atoms): from 14 s (363 k-points, light settings) to 28 s (900 k-points) on 4 vCPUs (AMD EPYC), summing to 98 s.", "r²SCAN relaxation (8 atoms, 363 k-points, 5 steps): 22 s on 4 vCPUs (AMD EPYC).", "r²SCAN single point with band energies (8 atoms, 432 k-points, bands at 150 k-points): 33 s on 4 vCPUs (AMD EPYC).", "r²SCAN single point with density of states (8 atoms, 162 k-points, 1,296-point k-mesh for the density of states): 24 s on 4 vCPUs (AMD EPYC).", "r²SCAN+SOC single point with density of states (8 atoms, 162 k-points, 1,296-point k-mesh for the density of states): 24 s on 16 vCPUs (AMD EPYC).", "Together these used 19 vCPU-minutes."]}}